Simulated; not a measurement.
{"formula": "CaGd2Po4", "space_group": "P2/m", "property": "altermagnetism and spin splitting", "method": {"name": "r²SCAN+rVV10", "program": "dft", "known_error": "Its classing of a given order agreed with a second analysis for all 137 antiferromagnets in our tests, so it is as sure as the calculated order and structure."}, "notes": ["These values belong to the calculated collinear order, which may well not be the real one, and another order would have others.", "The values leave out spin–orbit coupling.", "The remaining notes are on the crystal's structure and ground state.", "Nearly all the compounds of Po from which the hull is built are copies of like elements' compounds, so a missing competing phase is likelier than usual.", "The ground state's band edges weren't searched for again with spin–orbit coupling, so its gap with that may be too wide. The ground state's two gaps alone don't show whether spin–orbit coupling has inverted the bands.", "Without spin–orbit coupling, the gap in r²SCAN+rVV10 of a compound of Pb, Bi or Po can be far wider than the real one, as it is in PbTe and Bi₂Te₃.", "With spin–orbit coupling a gap in r²SCAN+rVV10 is usually too narrow, unless the bands are inverted, so it needn't be nearer the real one than the gap without.", "r²SCAN+rVV10 can choose the wrong magnetic order, or give one to a crystal that really has none."], "values": {"is_altermagnet": false, "largest_spin_moment_within_a_sphere_μB": 7.06}, "structure": {"cell": {"a": 7.718, "b": 4.505, "c": 7.826, "beta": 108.17}, "sites": [["Ca", "1a", 0, 0, 0], ["Gd", "1f", 0, 0.5, 0.5], ["Gd", "1g", 0.5, 0, 0.5], ["Po", "2m", 0.2516, 0, 0.7472], ["Po", "2n", 0.2612, 0.5, 0.2469]], "relaxed_in": "r²SCAN+rVV10", "starting_structure": "a guess, made by putting other elements into another crystal's structure, with its cell estimated from like compounds, by learned potentials and a fit to DFT's volumes"}, "ground_state": {"method": "r²SCAN+rVV10", "program": "dft", "energy_above_hull_meV_per_atom": 15, "magnetic_order": "antiferromagnetic"}, "notes_on_the_results": {"notes": ["In the calculated order, spins are opposed in half of the Gd1–Gd2 pairs at 4.47 Å and in all of the Gd1–Gd1 pairs at 4.50 Å. An element's sites are numbered as they come in the structure. The real crystal's pattern can be another.", "It isn't an altermagnet, since a translation takes one spin's atoms to the other's, which makes the two spins' bands the same at every k-point. None of the orders that were searched is one."]}}